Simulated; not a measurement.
{"formula": "NbAu", "space_group": "Cmme", "property": "surface energy and work function", "of": {"face": "(1 1 0)", "termination": "NbAu, with NbAu at 1.40 Å beneath it as cut"}, "method": {"name": "r²SCAN on a slab", "program": "dft", "known_error": "In our r²SCAN tests, work functions were 0.2 eV too low on average and up to 0.7 (37 faces of 16 crystals), and five elements' mean surface energies within 21% of measurement; compounds' are untested."}, "notes": ["The surface stress is rough: in our test on one face of a metal, it went from 0.8 to 1.9 N/m with the mesh and the thickness.", "The slab is bare and stoichiometric. A learned potential (PET-OMat) chose its cut and starting positions, from which r²SCAN relaxed it. A reconstruction may have been missed, and no other thickness was tried.", "The values leave out spin–orbit coupling."], "structure": {"cell": {"a": 3.684, "b": 4.31, "c": 8.896}, "sites": [["Nb", "4g", 0, 0.25, 0.1273], ["Au", "4g", 0, 0.25, 0.6296]], "relaxed_in": "r²SCAN", "starting_structure": "a calculated one from the Alexandria database", "slab": {"atoms": 24, "thickness_A": 16.8, "surface_cell": {"a": 2.83, "b": 8.9, "gamma": 90.0}}}, "values": {"surface_energy_J_per_m2": 1.77, "work_function_eV": 4.33, "tensile_surface_stress_averaged_over_directions_N_per_m": 2.4, "outer_atoms_move_out_from_slab_middle_A": {"Nb": -0.22, "Au": -0.03}}, "ground_state": {"method": "r²SCAN", "program": "dft", "energy_above_hull_meV_per_atom": 41, "magnetic_order": "none"}, "notes_on_the_results": {"notes": ["The cut breaks 15.9 Au–Au (2.83 to 3.16 Å), 15.9 Nb–Au (2.84 to 3.05 Å) and 15.9 Nb–Nb (2.83 to 3.13 Å) bonds per nm², for the two new faces together.", "Another cut of this face gives 1.79 J/m²."]}, "run_times": {"this_property": ["The learned potential PET-OMat, first guess at the structure, which DFT may not use (4 atoms): 6 s on 4 vCPUs (AMD EPYC).", "The learned potential PET-OMat, screening and relaxations of candidate slabs, 3 runs (at most 112 atoms): from 33 s (1 face) to 76 s (13 faces) on 16 vCPUs, summing to 2.4 min.", "r²SCAN relaxation in a fixed cell (8 atoms, 169 k-points, cell with vacuum, 4 steps): 17 s on 4 vCPUs (Intel Xeon 6975P-C).", "r²SCAN single point, 2 runs: 15 s (4 atoms, 3,200 k-points) and 21 s (8 atoms, 400 k-points, cell with vacuum) on 4 vCPUs (AMD EPYC 9R45).", "r²SCAN relaxation in a fixed cell, 4 runs (cell with vacuum): from 39 s (24 atoms, 52 k-points, 6 steps) to 1.9 min (48 atoms, 39 k-points, 5 steps) on 16 vCPUs, summing to 4.8 min.", "r²SCAN single point, 5 runs: from 16 s (8 atoms, 1,920 k-points) to 1.8 min (24 atoms, 140 k-points, cell with vacuum) on 16 vCPUs, summing to 6.0 min.", "r²SCAN single point, 2 runs (4 atoms): 55 s (3,360 k-points) and 82 s (3,000 k-points) on 4 vCPUs (Intel Xeon).", "Together these used 3.7 vCPU-hours.", "These runs were for 5 cuts of its faces together."]}}